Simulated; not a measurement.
{"formula": "Li2RuBr6", "space_group": "P-31m", "property": "relaxed structure and formation energy", "method": {"name": "r²SCAN+rVV10", "program": "dft", "known_error": "On layered crystals in our tests, it missed measured formation enthalpies by 0.08 eV per atom and volumes by 1.9% on average. Its competing phases and elements may have used any of our builds. Put on one zero, their energies agreed within 0.13 meV per atom in nine of ten, but about one magnetic run in fifty ended in another state."}, "notes": ["A learned potential took the relaxation's first steps, and DFT finished it. No distortion of lower symmetry was looked for, except any that an order of spins or orbitals brings, so the crystal may be unstable against one.", "The hull is built from a list of measured and predicted phases of these elements, in the same method. Most of those were relaxed by a learned potential and then loosely by DFT, which in a few left the potential's cell as it was.", "In our tests the cohesive energies of 22 transition metals missed by 0.4 eV per atom on average, and a compound carries its elements' errors in proportion.", "The formation energy is relative to bcc Li, hcp Ru and solid Br₂.", "Our list of phases has no other structure of this formula, so none was compared.", "Its gap is called direct or indirect in the zone of the magnetic cell, which is twice as large as the crystal's primitive cell and folds its bands.", "Without a U, the gap in r²SCAN+rVV10 of a compound with moments on an open d shell can be several times too narrow.", "The calculation leaves out spin–orbit coupling, which is strong on Ru, and can change or remove the moments, and with them the order and any gap.", "r²SCAN+rVV10 can choose the wrong magnetic order, or give one to a crystal that really has none."], "caution": "Some of these results are doubtful; see the notes after them.", "values": {"formation_energy_eV_per_atom": -0.971, "energy_above_hull_meV_per_atom": 0, "cohesive_energy_eV_per_atom": 3.06, "band_gap_eV": 0.24, "gap_is_direct": true, "least_direct_gap_eV": 0.24, "density_g_per_cm3": 4.4, "volume_Å3_per_atom": 24.94, "magnetic_order": "antiferromagnetic", "kind_of_order_is_decided_in_this_method": true, "net_moment_μB_per_formula_unit": 0.0, "dimensions_of_bonding": 2, "is_polar": false, "nearest_neighbours_Å": {"Ru–Br": 2.5, "Li–Br": 2.67}, "neighbours": {"Li": "6 Br at 2.67 Å [LiBr₆ octahedron, angles 83 to 93°]", "Ru": "6 Br at 2.50 Å [RuBr₆ octahedron]", "Br": "1 Ru at 2.50 Å and 2 Li at 2.67 Å"}, "shortest_distances_of_other_pairs_Å": {"Li–Li": 3.75, "Li–Ru": 3.75}, "lowest_mixture_of_other_formulas": [{"formula": "RuBr4", "space_group": "Pbca", "share_of_atoms": 0.556, "formation_energy_eV_per_atom": -0.344, "structure_is_by_analogy": true}, {"formula": "LiBr", "space_group": "Fm-3m", "share_of_atoms": 0.444, "formation_energy_eV_per_atom": -1.736, "structure_is_from": "the Materials Project"}], "energy_above_that_mixture_meV_per_atom": -9}, "structure": {"cell": {"a": 6.502, "c": 6.132}, "sites": [["Li", "2c", "1/3", "2/3", 0], ["Ru", "1a", 0, 0, 0], ["Br", "6k", 0.3124, 0, 0.237]], "relaxed_in": "r²SCAN+rVV10", "before_relaxation": {"source": "a calculated one, made by putting other elements into a structure from the Materials Project or the Crystallography Open Database and relaxing it with the learned potential PET-OMat", "space_group": "P-31m", "cell": {"a": 6.63, "c": 6.579}, "sites": [["Li", "2c", "1/3", "2/3", 0], ["Ru", "1a", 0, 0, 0], ["Br", "6k", 0.3084, 0, 0.2203]]}}, "notes_on_the_results": {"notes": ["Through its 6 Br, Li shares edges with 3 Li and 3 Ru. Through its 6 Br, Ru shares edges with 6 Li.", "The strongest bonds, judged by their lengths, form layers, and the shortest contact between those is Br–Br at 3.81 Å.", "In its magnetic order, a distortion strains the crystal by up to 0.5% and shifts atoms by up to 0.01 Å, which is averaged out in the structure that is given."]}, "run_times": {"relaxation_and_ground_state": ["r²SCAN+rVV10 single point, 6 runs (9 atoms): from 9 s (96 k-points, spin-polarised, light settings) to 28 s (192 k-points, spin-polarised, light settings) on 4 vCPUs (Intel Xeon), summing to 1.8 min.", "r²SCAN+rVV10 single point, 9 runs (spin-polarised, light settings): from 8 s (9 atoms, 96 k-points) to 62 s (36 atoms, 48 k-points) on 16 vCPUs, summing to 3.0 min.", "r²SCAN+rVV10 relaxation (9 atoms, 6×6×6 k-mesh, spin-polarised, 6 steps): 62 s on 16 vCPUs (AMD EPYC).", "r²SCAN+rVV10 relaxation, 9 runs (spin-polarised): from 16 s (18 atoms, 45 k-points, 2 steps) to 80 s (18 atoms, 245 k-points, 2 steps) on 16 vCPUs, summing to 4.9 min.", "r²SCAN+rVV10 single point, 4 runs (9 atoms, spin-polarised, light settings): from 41 s (180 k-points) to 50 s (192 k-points) on 4 vCPUs (Intel Xeon), summing to 3.1 min.", "r²SCAN+rVV10 single point (18 atoms, 75 k-points, spin-polarised, light settings): 6 s on 16 vCPUs (AMD EPYC).", "r²SCAN+rVV10 single point with band energies, 2 runs (18 atoms, 96 k-points, spin-polarised): 24 s (bands at 10 k-points) and 41 s (bands at 78 k-points) on 16 vCPUs (Intel Xeon).", "Together these used 3.0 vCPU-hours."]}}